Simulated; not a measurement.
{"series": "Responses to fields and strains: AlN with 8 Zn on cation sites and 8 X on cation sites, in a cell of 48 formula units, as a film at -2% strain", "what_changes": "the element X", "about": "These values are gathered from the members' own records, and the series may have further members that aren't given here. A pair of members is compared in the methods that have both. The methods disagree on it if two put it in opposite orders, each by more than any stated margin, and it's otherwise too close to tell if one is within that margin. Signs are counted likewise. A percentage is null where the mean size is within the margin. Agreement between methods doesn't show that they're right.", "quantities": [{"quantity": "the wurtzite phase's static permittivity along c", "methods_and_checks": ["DFT, for one domain at 0 K, from structures that the learned potential PET-MAD proposed. Each functional has its own relaxations. Against measurements, the static permittivity of stress-free cells in r²SCAN+rVV10 had errors of −35 to +15% (9 values) in AlN and its alloys."], "members": [{"member": "Ti", "r²SCAN+rVV10": 11.46, "r²SCAN": 11.52, "PBEsol": 12.33, "LDA": 12.04}, {"member": "Zr", "r²SCAN+rVV10": 12.93, "r²SCAN": 13.03, "PBEsol": 13.93, "LDA": 13.58}, {"member": "Hf", "r²SCAN+rVV10": 11.97, "r²SCAN": 11.99, "PBEsol": 12.8, "LDA": 12.59}, {"member": "Si", "r²SCAN+rVV10": 9.39, "r²SCAN": 9.44, "PBEsol": 10.02, "LDA": 9.73}], "agreement": {"margin": 0.05, "all methods": {"on_each_member's_sign": {"agree": 4, "disagree": 0}, "on_each_pair's_order": {"agree": 6, "disagree": 0}}, "r²SCAN against r²SCAN+rVV10": {"on_each_member's_sign": {"agree": 4, "disagree": 0}, "on_each_pair's_order": {"agree": 6, "disagree": 0}, "mean_difference": 0.0575, "mean_absolute_difference_as_percent_of_the_mean_size": 0.5, "mean_absolute_difference_in_changes_between_members_as_percent_of_their_mean_size": 2.2}, "PBEsol against r²SCAN+rVV10": {"on_each_member's_sign": {"agree": 4, "disagree": 0}, "on_each_pair's_order": {"agree": 6, "disagree": 0}, "mean_difference": 0.832, "mean_absolute_difference_as_percent_of_the_mean_size": 7.3, "mean_absolute_difference_in_changes_between_members_as_percent_of_their_mean_size": 10.3}, "LDA against r²SCAN+rVV10": {"on_each_member's_sign": {"agree": 4, "disagree": 0}, "on_each_pair's_order": {"agree": 6, "disagree": 0}, "mean_difference": 0.547, "mean_absolute_difference_as_percent_of_the_mean_size": 4.8, "mean_absolute_difference_in_changes_between_members_as_percent_of_their_mean_size": 8.7}}}, {"quantity": "the wurtzite phase's e33, in C/m²", "methods_and_checks": ["DFT, for one domain at 0 K, from structures that the learned potential PET-MAD proposed. Each functional has its own relaxations. Against measurements, the constants e of stress-free cells in r²SCAN+rVV10 had errors of −13 to +24% (14 values) in AlN and its alloys."], "members": [{"member": "Ti", "r²SCAN+rVV10": 1.1, "r²SCAN": 1.04, "PBEsol": 1.16, "LDA": 1.25}, {"member": "Zr", "r²SCAN+rVV10": 1.59, "r²SCAN": 1.53, "PBEsol": 1.69, "LDA": 1.76}, {"member": "Hf", "r²SCAN+rVV10": 1.62, "r²SCAN": 1.54, "PBEsol": 1.7, "LDA": 1.81}, {"member": "Si", "r²SCAN+rVV10": 0.89, "r²SCAN": 0.83, "PBEsol": 0.94, "LDA": 1.01}], "agreement": {"margin": 0.015, "all methods": {"on_each_member's_sign": {"agree": 4, "disagree": 0}, "on_each_pair's_order": {"agree": 5, "disagree": 0, "too_close_to_tell": 1}}, "r²SCAN against r²SCAN+rVV10": {"on_each_member's_sign": {"agree": 4, "disagree": 0}, "on_each_pair's_order": {"agree": 5, "disagree": 0, "too_close_to_tell": 1}, "mean_difference": -0.065, "mean_absolute_difference_as_percent_of_the_mean_size": 5.0, "mean_absolute_difference_in_changes_between_members_as_percent_of_their_mean_size": 2.2}, "PBEsol against r²SCAN+rVV10": {"on_each_member's_sign": {"agree": 4, "disagree": 0}, "on_each_pair's_order": {"agree": 5, "disagree": 0, "too_close_to_tell": 1}, "mean_difference": 0.0725, "mean_absolute_difference_as_percent_of_the_mean_size": 5.6, "mean_absolute_difference_in_changes_between_members_as_percent_of_their_mean_size": 6.3}, "LDA against r²SCAN+rVV10": {"on_each_member's_sign": {"agree": 4, "disagree": 0}, "on_each_pair's_order": {"agree": 6, "disagree": 0}, "mean_difference": 0.157, "mean_absolute_difference_as_percent_of_the_mean_size": 12.1, "mean_absolute_difference_in_changes_between_members_as_percent_of_their_mean_size": 8.6}}}, {"quantity": "the wurtzite phase's d33 with its plane clamped, in pm/V", "methods_and_checks": ["DFT, for one domain at 0 K, from structures that the learned potential PET-MAD proposed. Each functional has its own relaxations. Against measurements, the constants d of stress-free cells in r²SCAN+rVV10 had errors of −22 to +28% (9 values) in AlN and its alloys."], "members": [{"member": "Ti", "r²SCAN+rVV10": 3.11, "r²SCAN": 2.93, "PBEsol": 3.51, "LDA": 3.6}, {"member": "Zr", "r²SCAN+rVV10": 5.04, "r²SCAN": 4.89, "PBEsol": 5.82, "LDA": 5.72}, {"member": "Hf", "r²SCAN+rVV10": 5.18, "r²SCAN": 4.92, "PBEsol": 5.86, "LDA": 5.93}, {"member": "Si", "r²SCAN+rVV10": 2.01, "r²SCAN": 1.91, "PBEsol": 2.28, "LDA": 2.3}], "agreement": {"margin": 0.05, "all methods": {"on_each_member's_sign": {"agree": 4, "disagree": 0}, "on_each_pair's_order": {"agree": 5, "disagree": 0, "too_close_to_tell": 1}}, "r²SCAN against r²SCAN+rVV10": {"on_each_member's_sign": {"agree": 4, "disagree": 0}, "on_each_pair's_order": {"agree": 5, "disagree": 0, "too_close_to_tell": 1}, "mean_difference": -0.172, "mean_absolute_difference_as_percent_of_the_mean_size": 4.5, "mean_absolute_difference_in_changes_between_members_as_percent_of_their_mean_size": 4.5}, "PBEsol against r²SCAN+rVV10": {"on_each_member's_sign": {"agree": 4, "disagree": 0}, "on_each_pair's_order": {"agree": 5, "disagree": 0, "too_close_to_tell": 1}, "mean_difference": 0.533, "mean_absolute_difference_as_percent_of_the_mean_size": 13.9, "mean_absolute_difference_in_changes_between_members_as_percent_of_their_mean_size": 15.8}, "LDA against r²SCAN+rVV10": {"on_each_member's_sign": {"agree": 4, "disagree": 0}, "on_each_pair's_order": {"agree": 6, "disagree": 0}, "mean_difference": 0.552, "mean_absolute_difference_as_percent_of_the_mean_size": 14.4, "mean_absolute_difference_in_changes_between_members_as_percent_of_their_mean_size": 13.7}}}, {"quantity": "the wurtzite phase's thickness coupling kt², in %", "methods_and_checks": ["DFT, for one domain at 0 K, from structures that the learned potential PET-MAD proposed. Each functional has its own relaxations. Against measurements, the coupling of stress-free cells in r²SCAN+rVV10 had errors of −4 to +94% (7 values) in AlN and its alloys."], "members": [{"member": "Ti", "r²SCAN+rVV10": 3.3, "r²SCAN": 2.9, "PBEsol": 3.6, "LDA": 4.0}, {"member": "Zr", "r²SCAN+rVV10": 6.5, "r²SCAN": 6.1, "PBEsol": 7.4, "LDA": 7.7}, {"member": "Hf", "r²SCAN+rVV10": 7.4, "r²SCAN": 6.7, "PBEsol": 8.1, "LDA": 8.8}, {"member": "Si", "r²SCAN+rVV10": 2.1, "r²SCAN": 1.9, "PBEsol": 2.4, "LDA": 2.6}], "agreement": {"margin": 0.15, "all methods": {"on_each_member's_sign": {"agree": 4, "disagree": 0}, "on_each_pair's_order": {"agree": 6, "disagree": 0}}, "r²SCAN against r²SCAN+rVV10": {"on_each_member's_sign": {"agree": 4, "disagree": 0}, "on_each_pair's_order": {"agree": 6, "disagree": 0}, "mean_difference": -0.425, "mean_absolute_difference_as_percent_of_the_mean_size": 8.8, "mean_absolute_difference_in_changes_between_members_as_percent_of_their_mean_size": 7.9}, "PBEsol against r²SCAN+rVV10": {"on_each_member's_sign": {"agree": 4, "disagree": 0}, "on_each_pair's_order": {"agree": 6, "disagree": 0}, "mean_difference": 0.55, "mean_absolute_difference_as_percent_of_the_mean_size": 11.4, "mean_absolute_difference_in_changes_between_members_as_percent_of_their_mean_size": 11.5}, "LDA against r²SCAN+rVV10": {"on_each_member's_sign": {"agree": 4, "disagree": 0}, "on_each_pair's_order": {"agree": 6, "disagree": 0}, "mean_difference": 0.95, "mean_absolute_difference_as_percent_of_the_mean_size": 19.7, "mean_absolute_difference_in_changes_between_members_as_percent_of_their_mean_size": 16.8}}}, {"quantity": "the wurtzite phase's C33, in GPa", "methods_and_checks": ["DFT, for one domain at 0 K, from structures that the learned potential PET-MAD proposed. Each functional has its own relaxations. Against measurements, the stiffness of stress-free cells in r²SCAN+rVV10 had errors of −16 to +14% (19 values) in AlN and its alloys."], "members": [{"member": "Ti", "r²SCAN+rVV10": 354.0, "r²SCAN": 353.0, "PBEsol": 331.0, "LDA": 347.0}, {"member": "Zr", "r²SCAN+rVV10": 315.0, "r²SCAN": 313.0, "PBEsol": 291.0, "LDA": 307.0}, {"member": "Hf", "r²SCAN+rVV10": 313.0, "r²SCAN": 312.0, "PBEsol": 290.0, "LDA": 305.0}, {"member": "Si", "r²SCAN+rVV10": 441.0, "r²SCAN": 438.0, "PBEsol": 414.0, "LDA": 437.0}], "agreement": {"margin": 1.5, "all methods": {"on_each_member's_sign": {"agree": 4, "disagree": 0}, "on_each_pair's_order": {"agree": 5, "disagree": 0, "too_close_to_tell": 1}}, "r²SCAN against r²SCAN+rVV10": {"on_each_member's_sign": {"agree": 4, "disagree": 0}, "on_each_pair's_order": {"agree": 5, "disagree": 0, "too_close_to_tell": 1}, "mean_difference": -1.75, "mean_absolute_difference_as_percent_of_the_mean_size": 0.5, "mean_absolute_difference_in_changes_between_members_as_percent_of_their_mean_size": 1.7}, "PBEsol against r²SCAN+rVV10": {"on_each_member's_sign": {"agree": 4, "disagree": 0}, "on_each_pair's_order": {"agree": 5, "disagree": 0, "too_close_to_tell": 1}, "mean_difference": -24.2, "mean_absolute_difference_as_percent_of_the_mean_size": 6.8, "mean_absolute_difference_in_changes_between_members_as_percent_of_their_mean_size": 3.1}, "LDA against r²SCAN+rVV10": {"on_each_member's_sign": {"agree": 4, "disagree": 0}, "on_each_pair's_order": {"agree": 6, "disagree": 0}, "mean_difference": -6.75, "mean_absolute_difference_as_percent_of_the_mean_size": 1.9, "mean_absolute_difference_in_changes_between_members_as_percent_of_their_mean_size": 3.1}}}]}